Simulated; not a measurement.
{"title": "The resistivity that dilute Cl adds to RhAl", "method": "Plane-wave PAW DFT in our DFT code, at 570 eV with a Fermi–Dirac smearing of 0.1 eV. In a small cell of 64 sites, r²SCAN relaxed each defect from one or more shaken starts with no symmetry, and the lowest end was searched for lower electronic and magnetic states in each functional but LAK, which is run without spin, and only where r²SCAN finds no moment. A moment that gains under 0.01 eV is dropped. That form, and up to two within 0.2 eV of it, were then relaxed with their symmetry held in a large cell of 216 sites at the crystal's own lattice, which chose between them. The resistivity is that of a lone defect in the infinite metal, to all orders in the large cell's self-consistent potential (on 3×3×3 k-points), and is averaged over its equivalent sites and orientations. One at.% is one defect for each 100 of the crystal's atoms. PBEsol, RPBE and LAK take the same structure, scaled to their own volume of the crystal. It's the cold, dilute limit, with no phonons, clusters or Kondo effect, and with no spin–orbit coupling unless that is named.", "our tests": "In our r²SCAN tests on about ten symmetric defects in six good metals, a denser mesh or a smearing of 0.04 eV changed the resistivity by at most 2%, and a cell of half the size by at most 4% (or 5% for one very weak scatterer). On 28 impurities' places, about twice as many fresh starts of the same kinds found nothing lower by more than about 0.01 eV, but other kinds of start often did. The functionals' spread is no bound on the error. Every guest between the sites also had a separate search, which began with it in a host atom's place. That found a lower form for about one in twelve, all in compounds, and their records give that form or tell of it. About half of all the guests between the sites also had a wider search in VASP, which led to a form lower than ours for about 4% of them, so some of the rest probably have one too. Where H, B, C, N, O, F, P, S, Cl or Ar stands for a host atom, it was also searched from farther off that site. That found a lower form or pair at about one site in five, as their records say. Other guests had that search only in a few roomy hosts. About 600 of the searched sites also had a wider search in VASP, which led to a still lower form or pair at about 4% of them, so some of the rest probably have one too.", "lab check": "This method passed its lab check on elemental metals. The main method differed from the measured residual resistivities of 67 solutes and vacancies, in 12 elemental metals, by 30% on average, where our limit for passing is 35%. The 6 vacancies were off by a factor of 1.6 on average (5 too high), and the 12 solutes in cobalt by a factor of 1.6 on average (11 too low). The worst was a magnetic solute, too low by a factor of 4.9 in r²SCAN, but within a quarter in three other functionals. The main method differed from 6 less certain values, among them Ru's only two, by a factor of 2.3 on average. We found no measurement for Rh, Ir or a compound.", "host": {"formula": "RhAl", "structure": "CsCl type", "space group": "Pm-3m (221)", "a, b and c in r²SCAN, Å": [2.979, 2.979, 2.979]}, "defects": [{"defect": "Cl between the sites", "the added resistivity in the dilute limit, in µΩ·cm per at.%, as a mean over directions": {"r²SCAN": 21.9, "PBEsol": 20.4, "RPBE": 19.7, "LAK": 24.0}, "the methods' range, as % of their mean": 20, "that resistivity from the small cell, in r²SCAN": {"relaxed": 21.9}, "the relaxed defect, in r²SCAN": {"nearest atoms' distances from it, Å (and those of their sites in the perfect crystal)": ["2 Al at 2.10 (1.60)", "2 Rh at 2.20 (1.74)"], "largest move of a host atom, Å": 0.5, "swelling of the crystal at a fixed number of sites, Å³, from the stress": 28.1, "Bader charge, e": -1.04, "host atoms' median Bader charges, e": {"Rh": -2.14, "Al": 2.15}}, "search": {"starts": 4, "of which ended in this form": 4}, "doubts": ["Some of these results are doubtful; see the notes after them."], "notes_on_the_results": {"doubts": ["Its r²SCAN energy of formation is about 0.5 eV lower than in the small cell, and so may not have converged."]}}, {"defect": "Cl on the Rh site", "the added resistivity in the dilute limit, in µΩ·cm per at.%, as a mean over directions": {"r²SCAN": 47.1, "PBEsol": 46.7, "RPBE": 44.8, "LAK": 48.5}, "the methods' range, as % of their mean": 8, "that resistivity from the small cell, in r²SCAN": {"relaxed": 48.6, "with the host's atoms left on their sites": 48.0}, "the relaxed defect, in r²SCAN": {"nearest atoms' distances from it, Å (and those of their sites in the perfect crystal)": ["4 Al at 2.42 (2.31)", "1 Rh at 2.53 (2.44)", "4 Al at 2.91 (2.93)"], "largest move of a host atom, Å": 0.12, "distance from the site's middle, Å": 0.54, "swelling of the crystal at a fixed number of sites, Å³, from the stress": 9.0, "Bader charge, e": -1.13, "host atoms' median Bader charges, e": {"Rh": -2.14, "Al": 2.15}}, "search": {"starts": 2, "of which ended in this form": 2}}, {"defect": "Cl on the Al site", "the added resistivity in the dilute limit, in µΩ·cm per at.%, as a mean over directions": {"r²SCAN": 22.2, "PBEsol": 21.8, "RPBE": 19.7, "LAK": 21.7}, "the methods' range, as % of their mean": 12, "that resistivity from the small cell, in r²SCAN": {"relaxed": 27.8, "with the host's atoms left on their sites": 45.4}, "the relaxed defect, in r²SCAN": {"nearest atoms' distances from it, Å (and those of their sites in the perfect crystal)": ["8 Rh at 2.69 (2.58)", "6 Al at 2.98 (2.98)"], "largest move of a host atom, Å": 0.11, "swelling of the crystal at a fixed number of sites, Å³, from the stress": 7.2, "Bader charge, e": -0.54, "host atoms' median Bader charges, e": {"Rh": -2.13, "Al": 2.15}}, "search": {"starts": 2, "of which ended in this form": 2}, "doubts": ["Some of these results are doubtful; see the notes after them."], "notes_on_the_results": {"doubts": ["The small cell's value is 25% higher, so the large one's may not have converged."]}}], "where it sits": {"about": "Each place's energy over the lowest one's, in eV, with any host atom that it replaces returned to the crystal. Vibrations are left out, and this doesn't say how much dissolves. The energies depend on the host's chemical potentials, and are given at the two outer bounds, where one of its own point defects costs nothing. A compound that forms a second phase first can stop an eV or more short of either. A functional is left out if those defects lack it, or if in it they would form by themselves. A place that is lowest at both bounds is lowest at any composition, and otherwise these don't settle it. From the small cell to the large one, the difference between the host's two chemical potentials moves in r²SCAN by about 0.4 eV at the bound that is rich in Rh and 0.4 eV at the bound that is rich in Al, so these energies may not have converged.", "at the bound that is rich in Rh": {"between the sites": {"r²SCAN": 4.17, "PBEsol": 4.36, "RPBE": 3.9}, "on the Rh site": {"r²SCAN": 1.64, "PBEsol": 1.98, "RPBE": 1.53}, "on the Al site": {"r²SCAN": 0.0, "PBEsol": 0.0, "RPBE": 0.0}}, "at the bound that is rich in Al": {"between the sites": {"r²SCAN": 4.17, "PBEsol": 4.22, "RPBE": 3.88}, "on the Rh site": {"r²SCAN": 0.0, "PBEsol": 0.0, "RPBE": 0.0}, "on the Al site": {"r²SCAN": 1.64, "PBEsol": 1.7, "RPBE": 1.49}}, "halfway between those": {"between the sites": {"r²SCAN": 3.35, "PBEsol": 3.44, "RPBE": 3.14}, "on the Rh site": {"r²SCAN": 0.0, "PBEsol": 0.14, "RPBE": 0.02}, "on the Al site": {"r²SCAN": 0.0, "PBEsol": 0.0, "RPBE": 0.0}}}, "series": ["The resistivity of Cl between the sites in conductors for wiring", "The resistivity of foreign atoms between the sites of RhAl", "The resistivity of Cl in place of an atom in conductors for wiring", "The resistivity of foreign atoms on the Rh site of RhAl", "The resistivity of foreign atoms on the Al site of RhAl"], "structures, in r²SCAN": {"crystal": {"primitive vectors, Å": [[2.979, 0.0, 0.0], [0.0, 2.979, 0.0], [0.0, 0.0, 2.979]], "atoms, Å": ["Rh 0 0 0", "Al 1.4895 1.4895 1.4895"], "supercell, in primitive vectors": [[3, 3, 3], [-3, 3, -3], [-3, 3, 3]]}, "Cl between the sites": {"place in the crystal, Å": [0.0, 0.909, 1.489], "nearest atoms, from there": ["Cl 0 0 0", "Al 1.958 0.759 0", "Al -1.958 0.759 0", "Rh 0 -1.109 1.904", "Rh 0 -1.109 -1.904", "Rh 0 2.207 -1.543", "Rh 0 2.207 1.543", "Al -1.479 -2.444 0", "Al 1.479 -2.444 0", "Al 1.486 0.597 3.018", "Al 1.486 0.597 -3.018", "Al -1.486 0.597 3.018", "Al -1.486 0.597 -3.018", "Rh 2.986 -0.925 1.514", "Rh 2.986 -0.925 -1.514", "Rh -2.986 -0.925 1.514", "Rh -2.986 -0.925 -1.514", "Al -1.489 3.598 0", "Al 1.489 3.598 0", "Rh 3.037 2.128 -1.55", "Rh -3.037 2.128 -1.55", "Rh -3.037 2.128 1.55", "Rh 3.037 2.128 1.55"]}, "Cl on the Rh site": {"place in the crystal, Å": [0.0, 0.0, 0.0], "nearest atoms, from there": ["Cl 0 0.542 0", "Al -1.477 -1.478 1.477", "Al 1.477 -1.478 1.477", "Al 1.477 -1.478 -1.477", "Al -1.477 -1.478 -1.477", "Al 1.572 1.509 -1.572", "Al 1.572 1.509 1.572", "Al -1.572 1.509 -1.572", "Al -1.572 1.509 1.572", "Rh 0 -3.009 0", "Rh 0 3.075 0", "Rh 0 -0.019 3.079", "Rh 0 -0.019 -3.079", "Rh 3.079 -0.019 0", "Rh -3.079 -0.019 0", "Rh 0 2.97 -2.981", "Rh 2.981 2.97 0", "Rh -2.981 2.97 0", "Rh 0 2.97 2.981", "Rh 2.978 -2.975 0", "Rh -2.978 -2.975 0", "Rh 0 -2.975 2.978", "Rh 0 -2.975 -2.978", "Rh 2.984 -0.009 2.984", "Rh 2.984 -0.009 -2.984", "Rh -2.984 -0.009 2.984", "Rh -2.984 -0.009 -2.984"]}, "Cl on the Al site": {"place in the crystal, Å": [1.489, 1.489, 1.489], "nearest atoms, from there": ["Cl 0 0 0", "Rh -1.551 -1.551 1.551", "Rh 1.551 -1.551 1.551", "Rh 1.551 -1.551 -1.551", "Rh 1.551 1.551 -1.551", "Rh -1.551 -1.551 -1.551", "Rh -1.551 1.551 -1.551", "Rh -1.551 1.551 1.551", "Rh 1.551 1.551 1.551", "Al 0 0 2.984", "Al 0 0 -2.984", "Al 2.984 0 0", "Al 0 2.984 0", "Al 0 -2.984 0", "Al -2.984 0 0", "Al 2.979 -2.979 0", "Al 0 2.979 -2.979", "Al 2.979 0 2.979", "Al 2.979 0 -2.979", "Al 2.979 2.979 0", "Al -2.979 2.979 0", "Al -2.979 -2.979 0", "Al -2.979 0 2.979", "Al 0 2.979 2.979", "Al 0 -2.979 2.979", "Al 0 -2.979 -2.979", "Al -2.979 0 -2.979"]}}, "run_times": ["r²SCAN relaxation of the perfect crystal in our DFT code (2 atoms): 7 s on 8 vCPUs (AMD EPYC).", "r²SCAN relaxations from several starts, without symmetry, in our DFT code, 3 runs (64 to 65 atoms): 572 to 621 s each on 16 vCPUs (AMD EPYC, Intel Xeon 6975P-C).", "r²SCAN search for lower electronic states in our DFT code, 3 runs (64 to 65 atoms): 170 to 842 s each on 16 vCPUs (AMD EPYC, Intel Xeon Platinum 8259CL).", "PBEsol stresses of the perfect crystal, for its volume, in our DFT code (2 atoms): 11 s on 8 vCPUs (AMD EPYC).", "PBEsol search for lower electronic states in our DFT code, 3 runs (64 to 65 atoms): 91 to 245 s each on 16 vCPUs (AMD EPYC, Intel Xeon, Intel Xeon 6975P-C).", "RPBE stresses of the perfect crystal, for its volume, in our DFT code (2 atoms): 11 s on 8 vCPUs (AMD EPYC).", "RPBE search for lower electronic states in our DFT code, 3 runs (64 to 65 atoms): 146 to 277 s each on 16 vCPUs (Intel Xeon, Intel Xeon Platinum 8488C).", "r²SCAN relaxation in our DFT code, 3 runs (216 to 217 atoms): 135 to 449 s each on 16 vCPUs (AMD EPYC, Intel Xeon 6975P-C).", "r²SCAN residual resistivity in our DFT code, 8 runs (64 to 217 atoms): 42 to 723 s each on 16 vCPUs (AMD EPYC, AMD EPYC 9755, Intel Xeon, Intel Xeon 6975P-C, Intel Xeon Platinum 8488C).", "PBEsol residual resistivity in our DFT code, 3 runs (216 to 217 atoms): 169 to 426 s each on 16 vCPUs (AMD EPYC, Intel Xeon).", "RPBE residual resistivity in our DFT code, 3 runs (216 to 217 atoms): 260 to 667 s each on 16 vCPUs (AMD EPYC 9755, Intel Xeon 6975P-C).", "LAK stresses of the perfect crystal, for its volume, in our DFT code (2 atoms): 11 s on 8 vCPUs (AMD EPYC).", "LAK residual resistivity in our DFT code, 3 runs (216 to 217 atoms): 194 to 667 s each on 16 vCPUs (AMD EPYC, Intel Xeon).", "r²SCAN single point on the perfect supercell in our DFT code, 2 runs (64 to 216 atoms): 6 to 36 s each on 16 vCPUs (AMD EPYC).", "PBEsol single point on the perfect supercell in our DFT code (216 atoms): 30 s on 16 vCPUs (AMD EPYC).", "RPBE single point on the perfect supercell in our DFT code (216 atoms): 38 s on 16 vCPUs (AMD EPYC).", "r²SCAN stresses of the perfect crystal, for its volume, in our DFT code (2 atoms): 8 s on 8 vCPUs (AMD EPYC)."]}